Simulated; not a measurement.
{"formula": "KMnF3", "space_group": "Pm-3m", "property": "the elastic constants, and the bulk, shear and Young's moduli", "method": {"name": "small strains, starting from the crystal as relaxed in PBE+U (U = 3.9 eV on Mn)", "program": "our DFT code", "run_in": "PBE+U", "as_run": ["Our DFT code strained the relaxed crystal, in PBE+U."], "in_general": "The cell is strained slightly along each independent direction, its atoms are relaxed, and the elastic constants are read from the stresses, in the ground state's own method and magnetic order. The moduli are Hill's means for a dense polycrystal at 0 K. They say how a perfect crystal gives at first, and nothing of when it yields or breaks. Our DFT code, VASP or ABINIT gives the forces and stresses, and our own scripts fit the constants to them. Outside our DFT code they also relax the atoms, and they correct VASP's stress for its cutoff."}, "notes": ["Our DFT code strained the relaxed crystal, in PBE+U."], "structure": {"cell": {"a": 4.278}, "sites": [["K", "1a", 0, 0, 0], ["Mn", "1b", 0.5, 0.5, 0.5], ["F", "3c", 0, 0.5, 0.5]], "relaxed_in": "PBE+U (U = 3.9 eV on Mn)", "starting_structure": "a measured one from the Crystallography Open Database"}, "values": {"bulk_modulus_in_GPa": 58, "shear_modulus_in_GPa": 27, "Young's_modulus_in_GPa": 71}, "notes_on_the_results": {"notes": ["Elastic constants in GPa (atoms relaxed under strains of about 1%): C₁₁ = 105, C₁₂ = 34.7, C₄₄ = 22.9.", "A polycrystal, by Hill's mean: bulk modulus 58.2 GPa, shear modulus 27.2 GPa, Young's modulus 70.6 GPa, Poisson's ratio 0.30."]}, "run_times": {"this_calculation": ["Our DFT code, PBE+U relaxation in a fixed cell for the elastic constants, 3 runs (10 atoms, 5×5×5 k-mesh, spin-polarised, 1 step): 5 to 7 s each on 4 vCPUs (AMD EPYC), summing to 19 s."]}}